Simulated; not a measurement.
{"formula": "Cs2Yb2BiAs", "space_group": "P4mm", "property": "band gap", "method": {"name": "HSE06, without phonons or spin–orbit coupling, but for the values that name the coupling", "program": "dft", "known_error": "In our tests on two compounds of divalent ytterbium, HSE06's gap without spin–orbit coupling was 0.3 and 0.85 eV narrower than the measured one."}, "notes": ["The change that spin–orbit coupling makes to the gap is from HSE06 made self-consistent with it.", "HSE06 puts ytterbium's filled 4f levels too high, so a gap that starts from them is too narrow, and far too narrow with the coupling.", "The remaining notes are on the crystal's structure and ground state.", "r²SCAN binds trivalent Yb too weakly, by about 0.6 eV for each Yb atom beyond its usual error, and divalent YbCl₂ by 0.4, in our tests against measurement.", "r²SCAN puts ytterbium's filled 4f states too high, so the real gap may be much wider than r²SCAN's."], "values": {"band_gap_eV": 1.44, "gap_type": "indirect", "valence_top_at": "M", "conduction_bottom_at": "Γ", "least_direct_gap_eV": 1.52, "least_direct_gap_at": "Γ", "band_gap_with_spin_orbit_eV": 1.0, "gap_type_with_spin_orbit": "indirect, but nearly direct", "least_direct_gap_with_spin_orbit_eV": 1.02}, "structure": {"cell": {"a": 5.222, "c": 8.666}, "sites": [["Cs", "1a", 0, 0, 0], ["Cs", "1b", 0.5, 0.5, 0.2586], ["Yb", "2c", 0.5, 0, 0.6509], ["Bi", "1a", 0, 0, 0.4421], ["As", "1b", 0.5, 0.5, 0.8087]], "relaxed_in": "r²SCAN+rVV10", "starting_structure": "a calculated one from the Open Quantum Materials Database"}, "ground_state": {"method": "r²SCAN+rVV10", "program": "dft", "energy_above_hull_meV_per_atom": 69, "band_gap_eV": 0.13, "band_gap_with_spin_orbit_eV": 0.0, "magnetic_order": "none"}, "notes_on_the_results": {"notes": ["The remaining notes are on the crystal's structure and ground state.", "Spin–orbit coupling takes the ground state's density of states at the Fermi level from 0.00 to 10.88 per eV per atom."]}, "run_times": {"this_property": ["HSE06 single point with band energies, 2 runs (6 atoms): 75 s (64 k-points, bands at 1 k-point) and 77 s (75 k-points, bands at 6 k-points) on 16 vCPUs.", "HSE06+SOC single point with band energies (6 atoms, 75 k-points, bands at 1 k-point): 8.0 min on 32 vCPUs (Intel Xeon).", "Together these used 4.9 vCPU-hours."]}}